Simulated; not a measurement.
{"formula": "SrSi7N10", "space_group": "Pc", "property": "piezoelectric response", "method": {"name": "r²SCAN, from the Berry phases and stresses of strained cells, the Born charges and the vibrations at Γ, at 0 K", "program": "dft", "known_error": "In our tests of r²SCAN on three crystals like wurtzite, d₃₃ was 2 to 20% from the measured one, and a soft crystal's coefficients, or those whose electrons' and atoms' parts largely cancel, can be much further off."}, "notes": ["The coefficients are the independent ones of one domain, in Voigt's notation, with x along a and y in the plane of a and b. e is for a held strain, and d for a free crystal. Both change sign in the inverted crystal.", "The remaining notes are on the crystal's structure and ground state.", "The gap in r²SCAN is typically 20 to 30% too narrow, by our tests."], "values": {"largest_longitudinal_e_C_per_m2": 1.2, "largest_longitudinal_d_pC_per_N": 4.0, "largest_shear_d_pC_per_N": 4.2, "size_of_hydrostatic_d_pC_per_N": 4.9, "largest_longitudinal_g_mV_m_per_N": 17.8, "largest_thickness_coupling_k2_percent": 2.2, "largest_shear_thickness_coupling_k2_percent": 0.9, "largest_clamped_film_e31f_C_per_m2": 0.68, "largest_harvesting_figure_GPa": 2.9, "e_C_per_m2": {"e11": 0.21, "e12": 0.49, "e13": 0.35, "e15": 0.25, "e24": 0.08, "e26": 0.04, "e31": 0.68, "e32": 0.53, "e33": 0.73, "e35": 0.39}, "d_pC_per_N": {"d11": -0.1, "d12": 1.6, "d13": 0.9, "d15": 2.6, "d24": 1.0, "d26": 0.5, "d31": 1.6, "d32": 0.9, "d33": 1.8, "d35": 4.1}, "elastic_constants_GPa": {"C11": 306, "C12": 130, "C13": 82.7, "C22": 298, "C23": 67.3, "C33": 335, "C44": 86.7, "C55": 111, "C66": 112, "C15": -16.1, "C25": -16.6, "C35": -14.9, "C46": -10.0}}, "structure": {"cell": {"a": 6.835, "b": 6.729, "c": 9.61, "beta": 106.11}, "sites": [["Sr", "2a", 0.005, 0.0507, 0.0054], ["Si", "2a", 0.1015, 0.3761, 0.3556], ["Si", "2a", 0.2852, 0.3654, 0.6721], ["Si", "2a", 0.4121, 0.0258, 0.3372], ["Si", "2a", 0.467, 0.3708, 0.9773], ["Si", "2a", 0.5972, 0.0267, 0.649], ["Si", "2a", 0.6548, 0.3805, 0.2811], ["Si", "2a", 0.8419, 0.395, 0.5913], ["N", "2a", 0.0635, 0.3821, 0.532], ["N", "2a", 0.2037, 0.156, 0.3335], ["N", "2a", 0.2471, 0.416, 0.8405], ["N", "2a", 0.3827, 0.1317, 0.6879], ["N", "2a", 0.4524, 0.4619, 0.1411], ["N", "2a", 0.5043, 0.1175, 0.9931], ["N", "2a", 0.6319, 0.1298, 0.3006], ["N", "2a", 0.6644, 0.4986, 0.4406], ["N", "2a", 0.7952, 0.1659, 0.6437], ["N", "2a", 0.872, 0.422, 0.2263]], "relaxed_in": "r²SCAN", "starting_structure": "a calculated one from the Materials Project"}, "ground_state": {"method": "r²SCAN", "program": "dft", "energy_above_hull_meV_per_atom": 16, "magnetic_order": "none"}, "notes_on_the_results": {"notes": ["The longitudinal e is largest in size along (x, y, z) = (0.58, 0.00, 0.81), at +1.20 C/m². Of that, +0.34 comes from the electrons with the atoms held, and +0.86 from the atoms' shifts, to which the vibration at 42 cm⁻¹ (78% Sr, 11% N and 11% Si, by kinetic energy) gives +1.26.", "A plate's most nearly longitudinal thickness vibration has a coupling k² of up to 2.2%, with the plate's normal along (x, y, z) = (0.66, 0.00, 0.75). Along it, the static permittivity with the cell held is 24.4, and the stiffness against stretching is 284 GPa. A shear thickness vibration's k² is up to 0.9%, with the normal along (x, y, z) = (0.12, 0.00, 0.99). Its motion is along (x, y, z) = (1.00, 0.00, −0.05), with an e of 0.46 C/m² in size and a stiffness at zero field of 110 GPa. The static permittivity along that normal is 23.7.", "In a film that its substrate holds in the plane, the transverse coefficient e₃₁,f, which is the charge on its faces for a stretch in the plane, is up to 0.68 C/m² in size, with the film's normal along c, which is (x, y, z) = (−0.28, 0.00, 0.96). With that normal, e₃₁,f is +0.68 C/m² for a stretch along (x, y, z) = (0.96, 0.00, 0.28), against +0.34 for one across that. Of the +0.68, +0.36 comes from the electrons with the atoms held, and +0.32 from the atoms' shifts, to which the vibration at 42 cm⁻¹ (78% Sr, 11% N and 11% Si, by kinetic energy) gives +0.65. The harvesting figure e₃₁,f²/ε is up to 2.9 GPa, with the normal along (x, y, z) = (−0.37, 0.00, 0.93), where e₃₁,f is 0.67 C/m² in size and the film's relative permittivity is 17.6.", "In size, the largest longitudinal d is 4.0 pC/N, along (x, y, z) = (0.59, 0.00, 0.81). The largest voltage coefficient g of a plate with electrodes on its faces, which is d over the free crystal's permittivity, both along its normal, is 17.8 mV m/N, along (x, y, z) = (0.64, 0.00, 0.77). The largest shear coefficient of any cut is 4.2 pC/N in size, with the field along (x, y, z) = (0.08, 0.00, 1.00), and the shear in a plane that contains the field. The hydrostatic coefficient, which is the polarisation that an equal pressure on all sides gives, is 4.9 pC/N in size."]}, "run_times": {"this_property": ["r²SCAN DFPT Γ-point phonons, permittivity and Born charges with their ground state (36 atoms, 24 k-points, further k-points of its own for the field's response): 1.7 min on 16 vCPUs (AMD EPYC).", "r²SCAN single point with Berry-phase polarisation, 9 runs (36 atoms, 48 k-points): 12 to 19 s each on 16 vCPUs (AMD EPYC), summing to 2.4 min.", "Together these used 65 vCPU-minutes."]}}